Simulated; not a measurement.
{"formula": "La4Ni3O10", "space_group": "I4/mmm", "property": "surface energy and work function", "of": {"face": "(1 0 1)", "terminations": ["NiO, with O at 0.26 Å, NiO at 0.53 Å, O at 0.82 Å and La at 1.14 Å beneath it as cut", "O, with NiO at 0.27 Å, O at 0.57 Å and La at 0.89 Å beneath it as cut"]}, "method": {"name": "r²SCAN on a slab", "program": "dft", "known_error": "In our r²SCAN tests on four faces of Fe and Ni, work functions were 0.25 to 1.0 eV too low, and Fe's mean surface energy matched measurement; other magnets' are untested."}, "notes": ["The slab was started in the crystal's magnetic order, and no other was tried at the face.", "The surface stress is rough: in our test on one face of a metal, it went from 0.8 to 1.9 N/m with the mesh and the thickness.", "The moments are sizes, for each element's outermost atoms, however deep those lie. Each is within a sphere whose radius is about 0.4 of its atom's shortest bond, so a change in that bond at the face changes the value by that alone.", "The cut breaks 25.9 La–O (2.53 to 2.78 Å) and 7.4 Ni–O (1.89 to 1.91 Å) bonds per nm², for the two new faces together.", "The slab's two sides differ, so its energy and stress are their means, and any pair of numbers is in the order of the terminations.", "In r²SCAN+U (U = 2.4 eV on Ni) the crystal is a metal. Here it's relaxed and cut without the U, since our slabs can't be started from the orbitals that it fills with one. The slab's d or f electrons may still have settled in other orbitals than the crystal's, which isn't checked directly.", "The slab's atoms weren't shaken in DFT, so any distortion that orders the orbitals at the face may have been missed. In our tests with a U on six faces whose ions have a choice of orbitals, shaking lowered two surface energies, by 12 and 23%.", "The slab is bare and stoichiometric. A learned potential (PET-OMat) chose its cut and starting positions, from which r²SCAN relaxed it, with its middle held. A reconstruction may have been missed, and no other thickness was tried.", "The remaining notes are on the crystal's structure and ground state.", "A measured crystal that otherwise matches it is reported with a distortion to a lower symmetry, which the calculated one lacks.", "A real form can lie above another if it is made at high pressure or temperature. DFT can also misrank two forms, as r²SCAN puts rutile above anatase, and hcp Co above bcc.", "Without a U, r²SCAN can turn an insulating oxide or halide with moments into a metal.", "r²SCAN can give a metal moments that are too large, or that the real one lacks, and can choose the wrong order."], "caution": "The crystal's structure or ground state is in some doubt; see the notes after the results.", "structure": {"cell": {"a": 3.83, "c": 27.941}, "sites": [["La", "4e", 0, 0, 0.3018], ["La", "4e", 0, 0, 0.433], ["Ni", "2a", 0, 0, 0], ["Ni", "4e", 0, 0, 0.1393], ["O", "4c", 0, 0.5, 0], ["O", "4e", 0, 0, 0.0681], ["O", "4e", 0, 0, 0.2163], ["O", "8g", 0, 0.5, 0.1389]], "relaxed_in": "r²SCAN", "starting_structure": "a calculated one from the Materials Project", "slab": {"atoms": 51, "thickness_A": 11.4, "surface_cell": {"a": 3.83, "b": 14.23, "gamma": 97.7}}}, "values": {"mean_surface_energy_J_per_m2": 1.39, "work_function_eV": [4.3, 4.18], "mean_tensile_surface_stress_averaged_over_directions_N_per_m": 1.6, "outer_atoms_move_out_from_slab_middle_A": [{"Ni": 0.0, "O": -0.03}, {"O": -0.26}], "moment_within_spheres_of_topmost_atoms_μB": [{"Ni": 1.39}, {"Ni": 1.01}], "their_moment_within_spheres_in_the_crystal_μB": [{"Ni": 0.91}, {"Ni": 1.28}]}, "ground_state": {"method": "r²SCAN", "program": "dft", "energy_above_hull_meV_per_atom": 10, "magnetic_order": "ferrimagnetic", "kind_of_order_is_decided_in_this_method": false}, "notes_on_the_results": {"notes": ["Another cut of this face gives 1.38 J/m², as the mean of its two sides.", "The remaining notes are on the crystal's structure and ground state.", "The crystal lies 10 meV per atom above another structure of this formula, a measured one (COD 1521522) in space group Cmce.", "The magnetic order is undecided, since most of the net moment is that of Ni spins, alone or in chains or layers, on which the other spins' couplings largely cancel, and no order was obtained that differs only in that these alternate.", "The Ni ions lie on a symmetry axis and, by a rough count from the net moment, may have their d level partly filled, and no run started from a Jahn–Teller distortion that alternates from ion to ion. So r²SCAN could have missed a gap that needs such a distortion, or an order of the orbitals or charges.", "In its magnetic order, a distortion shifts atoms by up to 0.02 Å, which is averaged out in the structure that is given."]}, "run_times": {"this_property": ["The learned potential PET-OMat, first guess at the structure, which DFT may not use (17 atoms): 10 s on 4 vCPUs (Intel Xeon).", "The learned potential PET-OMat, screening and relaxations of candidate slabs, 5 runs: from 63 s (at most 96 atoms, 1 face) to 5.8 min (at most 96 atoms, 10 faces) on 16 vCPUs, summing to 12 min.", "r²SCAN relaxation in a fixed cell, 6 runs (spin-polarised, cell with vacuum): from 2.3 min (17 atoms, 100 k-points, 5 steps) to 54 min (51 atoms, 30 k-points, 11 steps) on 16 vCPUs (AMD EPYC), summing to 3.3 h.", "r²SCAN single point, 8 runs (spin-polarised): from 63 s (17 atoms, 225 k-points, cell with vacuum) to 38 min (51 atoms, 60 k-points, cell with vacuum) on 16 vCPUs, summing to 2.2 h.", "r²SCAN single point (51 atoms, 60 k-points, spin-polarised, cell with vacuum): 75 min on 32 vCPUs (Intel Xeon).", "r²SCAN single point, with its SCF unconverged (51 atoms, 60 k-points, spin-polarised, cell with vacuum): 61 min on 16 vCPUs (AMD EPYC).", "Together these used 147 vCPU-hours.", "These runs were for 6 cuts of its faces together."]}}